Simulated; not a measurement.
{"formula": "Lu2Ge2O7", "space_group": "P-1", "property": "point defect", "of": {"defect": "Sb on Ge's site", "site": ["Ge", "2i", 0.2302, 0.9387, 0.3514]}, "method": {"name": "DD-RSH-CAM supercell at one k-point, with the atoms held where r²SCAN left them after a search in PBEsol, and corrected for its size", "program": "Our DFT code for the hybrid's energies, with VASP 6.6.1 for the search and the defect's orbitals, our DFT code for the band gap and the permittivities, and pydefect 0.10.1 for the correction", "known_error": "Seventeen donors' levels were 0.19 eV from measured ones on average, but the six deeper than 0.1 eV were 0.4 off and the worst 1.7. Those checks against measurement, and any on this hybrid's levels in the notes, took its energies from VASP, and weren't repeated with our DFT code's, which are used here."}, "notes": ["Only the nearest neighbours are listed, so longer bonds may be left out.", "In our tests on nine oxides of Zn, Cd or main-group metals, DD-RSH-CAM's gap was always wider than the measured one, by 0.7 eV on average. So this gap may be too wide, and levels may lie nearer one edge or both than is given.", "The remaining notes are on the crystal's structure and ground state.", "The gap in r²SCAN is typically 20 to 30% too narrow, by our tests."], "caution": "Some of these results are doubtful; see the notes after them.", "values": {"host_band_gap_eV": 6.91, "stable_charges": [1, -1], "transition_levels": [{"charges": "+1/-1", "above_valence_band_eV": 5.29, "below_conduction_band_eV": 1.62}]}, "structure": {"cell": {"a": 6.583, "b": 6.795, "c": 6.824, "alpha": 83.87, "beta": 63.16, "gamma": 82.19}, "sites": [["Lu", "2i", 0.2313, 0.4462, 0.2434], ["Lu", "2i", 0.2447, 0.8444, 0.8366], ["Ge", "2i", 0.2302, 0.9387, 0.3514], ["Ge", "2i", 0.298, 0.3336, 0.7299], ["O", "2i", 0.0385, 0.9008, 0.6403], ["O", "2i", 0.1369, 0.1613, 0.9271], ["O", "2i", 0.1435, 0.4632, 0.5959], ["O", "2i", 0.2555, 0.7657, 0.1692], ["O", "2i", 0.3516, 0.5114, 0.87], ["O", "2i", 0.3921, 0.1442, 0.2453], ["O", "2i", 0.4481, 0.7937, 0.4518]], "relaxed_in": "r²SCAN", "starting_structure": "a calculated one from the Open Quantum Materials Database"}, "ground_state": {"method": "r²SCAN", "program": "our DFT code", "energy_above_hull_meV_per_atom": 46, "magnetic_order": "none"}, "notes_on_the_results": {"notes": ["Charges from +1 to −1 were calculated, in a supercell of 88 atoms whose images lie 9.9 Å apart. There, at one mean-value k-point, away from Γ, VASP relaxed 13 defect structures with PBEsol, and then, with r²SCAN, the best at each charge that the defect held. A relaxation stops, often at its first step in the second functional, once it is predicted to gain under 4 meV more in the first or 8 meV in the second, and that gain is counted. One that runs out of steps may have up to 50 meV left. The size correction (after Kumagai and Oba) uses a static permittivity of 11.0 to 14.9 by axis. Of two sites it is on the one that is lowest at a charge of +1, by 0.92 eV in PBEsol. Its other charges were started only there, and on another site its levels may differ.", "VASP then ran DD-RSH-CAM on three of the defect's structures and on the perfect cell, with the atoms held. Those are the states that were stable in r²SCAN or might become so, and the hybrid hasn't tested any other charge. The valence-band top is the perfect cell's highest level, moved by r²SCAN's step from its k-point to the true top, and the gap of 6.9 eV is DD-RSH-CAM's by our DFT code. DD-RSH-CAM's share of exact exchange falls from 100% at short range to 27% at long range, which is the inverse of the crystal's electronic permittivity, and is half way between at 0.3 Å. Our DFT code then ran each of VASP's DD-RSH-CAM supercells again, with its own PAW files, starting from VASP's spins, and sought no other spin. The hybrid's energies and forces, the potentials for its size corrections and the perfect cell's levels are all our DFT code's. VASP's runs give only the shapes and heights of the defect's orbitals, which decide whether a state counts, and the atoms' shares of the spin.", "As the Fermi level rises through the gap, the defect's charge goes from +1 to −1. (+1/−1) lies 5.29 eV above the valence-band top and 1.62 eV below the conduction-band bottom. It takes more than one electron at once (negative U), and there the charge 0 lies 0.48 eV higher.", "Counting from the valence-band top, the study from r²SCAN's energies, in HSE06's gap of 5.3 eV, has (+1/−1) at 3.72 eV. That puts (+1/−1) 1.58 eV below HSE06's conduction-band bottom. That study's figures are by VASP.", "At a charge of +1, it has 5 O at 1.87 to 1.99 Å, where Ge had 5 O at 1.74 to 1.96 Å. At a charge of −1, it has 4 O at 1.97 to 2.24 Å, where Ge had 5 O at 1.74 to 1.96 Å (of which 1 O is now 2.67 Å away), and lies 0.3 Å off the site, and one O atom has moved 1.5 Å away from the defect's site.", "At a charge of −1, DD-RSH-CAM leaves a force of 1.6 eV/Å, net of any in the perfect cell, on an atom, so that state might gain up to some tenths of an eV by relaxing.", "The remaining notes are on the crystal's structure and ground state.", "The crystal's relaxation began in space group P1 with 22 atoms in the primitive cell, and ended within 0.03 Å of the higher symmetry of space group P-1.", "The crystal lies 46 meV per atom above another structure of this formula, one built by analogy with a form of Ho₂Ge₂O₇, in space group Fd-3m.", "Another structure of this formula, a measured one (COD 1563634) in space group P4_12_12, lies 28 meV per atom below the crystal."]}, "run_times": {"this_property": ["Our DFT code, r²SCAN DFPT permittivity and Born charges with their ground state (22 atoms, 36 k-points, further k-points of its own for the field's response): 48 s on 16 vCPUs (Intel Xeon).", "Our DFT code, RPA@r²SCAN dielectric matrix at one q-point with its ground state (22 atoms, 4 k-points, 1,124 empty bands, 150 eV screening cutoff): 52 s on 16 vCPUs (Intel Xeon).", "Our DFT code, DD-RSH-CAM single point (22 atoms, 3×3×3 k-mesh): 3.5 min on 16 vCPUs (Intel Xeon).", "Our DFT code, DD-RSH-CAM's screened stand-in single point with band energies (22 atoms, 3×3×3 k-mesh, bands at 1 k-point): 2.5 min on 16 vCPUs (Intel Xeon).", "Our DFT code, r²SCAN single point (22 atoms, 36 k-points): 20 s on 4 vCPUs (AMD EPYC).", "Our DFT code, r²SCAN single point (22 atoms, 180 k-points): 25 s on 16 vCPUs (AMD EPYC).", "Our DFT code, HSE06 single point with band energies (22 atoms, 3×3×3 k-mesh, bands at 1 k-point): 1.9 min on 16 vCPUs (AMD EPYC).", "Our DFT code, r²SCAN single point with band energies (22 atoms, 80 k-points, bands at 4 k-points): 16 s on 16 vCPUs (AMD EPYC).", "Our DFT code, r²SCAN DFPT Γ-point phonons, permittivity and Born charges with their ground state (22 atoms, 36 k-points, further k-points of its own for the field's response): 54 s on 16 vCPUs (AMD EPYC).", "pydefect, finite-size charge corrections, 16 runs: 2 to 5 s each on 4 vCPUs, summing to 40 s.", "Our DFT code, DD-RSH-CAM single point of a supercell, 4 runs (88 atoms, 1 k-point): from 6.1 min to 34 min (spin-polarised) on 4 vCPUs (Intel Xeon), summing to 68 min.", "Its runs, timed or not, include those on the perfect crystal, and the semilocal search for the defect's structures."]}}